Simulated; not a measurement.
{"formula": "La2NI2F", "space_group": "Ibam", "property": "band gap", "method": {"name": "HSE06, without phonons or spin–orbit coupling, but for the values that name the coupling", "program": "dft", "known_error": "In our tests on 150 semiconductors to which it gave 1 to 4 eV, HSE06 missed the measured gap by 0.3 eV on average, and was up to about 1 eV too narrow in ionic ones."}, "notes": ["The change that spin–orbit coupling makes to the gap is from HSE06 made self-consistent with it.", "In our tests on 16 gaps under 4 eV, HSE06 with the coupling was 0.2 eV narrower than measured on average, and it can be 1 eV narrower in an ionic crystal."], "values": {"band_gap_eV": 3.67, "gap_type": "direct", "valence_top_at": "Γ", "conduction_bottom_at": "Γ", "least_direct_gap_eV": 3.67, "band_gap_with_spin_orbit_eV": 3.48, "least_direct_gap_with_spin_orbit_eV": 3.48}, "structure": {"cell": {"a": 6.004, "b": 17.929, "c": 5.967}, "sites": [["La", "8j", 0.2168, 0.0688, 0], ["N", "4a", 0, 0, 0.25], ["I", "8j", 0.2403, 0.3313, 0], ["F", "4b", 0.5, 0, 0.25]], "relaxed_in": "r²SCAN+rVV10", "starting_structure": "a calculated one from the Alexandria database"}, "ground_state": {"method": "r²SCAN+rVV10", "program": "dft", "energy_above_hull_meV_per_atom": 0, "band_gap_eV": 3.03, "band_gap_with_spin_orbit_eV": 2.87, "magnetic_order": "none"}, "run_times": {"this_property": ["HSE06 single point with band energies (12 atoms, 32 k-points, bands at 3 k-points): 20 s on 16 vCPUs (AMD EPYC).", "HSE06 single point (12 atoms, 15 k-points): 14 s on 16 vCPUs (AMD EPYC).", "HSE06+SOC single point (12 atoms, 15 k-points): 57 s on 16 vCPUs (AMD EPYC).", "Together these used 24 vCPU-minutes."]}}